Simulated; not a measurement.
{"formula": "Cu2ZnGeSe4", "space_group": "I-4", "property": "a calculation that gave no result", "of": "the paramagnet's gap, local moments and mass enhancement, from its d electrons' repulsion", "method": {"name": "DFT+DMFT, starting from the crystal as relaxed in r²SCAN", "program": "Quantum ESPRESSO 7.5", "settings": {"double_counting": "fixed", "kelvin": 600, "anion_u": true}, "in_general": "Dynamical mean-field theory solves open d shells' density–density repulsion by quantum Monte Carlo, without magnetic order, spin–orbit coupling or correlations between atoms. It starts from DFT, with a fixed U lowering anions' p levels. U is from linear response (±0.5 eV), and J 70% of the atom's. Gaps are mostly within 1 eV of measurement (Fe₂O₃'s is nearly doubled), γ within about threefold. Some Mott insulators stay metallic. Its bands are r²SCAN's, or PBEsol's if that loop fails, lets a d count run away or loses a high spin. In our tests its gaps on r²SCAN's and PBEsol's bands differed by up to about 0.8 eV, either way. On r²SCAN's its γ was lower in 9 of 10 metals, typically by 15%, and so further below measurement in 8. On r²SCAN's bands over a third of the high-spin oxides of Mn, Fe and Co didn't settle, and so got no values. On PBEsol's, the fluoride MnF₂'s gap is 2 to 4 eV too narrow. Quantum ESPRESSO gives the bands and U. TRIQS gives the orbitals and lattice sums, and w2dynamics the Monte Carlo, which TRIQS repeats. Our own scripts run the loop, fit the self-energy, and derive gaps, masses and γ."}, "notes": ["Its times may leave out other runs that it had begun."], "structure": {"cell": {"a": 5.599, "c": 11.109}, "sites": [["Cu", "2a", 0, 0, 0], ["Cu", "2c", 0, 0.5, 0.25], ["Zn", "2b", 0, 0, 0.5], ["Ge", "2d", 0, 0.5, 0.75], ["Se", "8g", 0.2462, 0.2452, 0.1256]], "relaxed_in": "r²SCAN", "starting_structure": "a calculated one from the Open Quantum Materials Database"}, "notes_on_the_results": {"notes": ["In PBEsol without spin, the d shells of Cu1 and Cu2 have under 0.25 states in the nearest 1.5 eV of the filled bands or of the empty ones. That is this method's cut-off, so it finds no open shell to correlate."]}, "run_times": {"this_calculation": ["Quantum ESPRESSO, PBEsol ground state with its orbital projections (8 atoms): 24 s on 16 vCPUs (AMD EPYC)."]}}